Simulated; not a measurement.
{"formula": "ScPd2Sn2", "space_group": "Pmmn", "property": "Bader charges", "method": {"name": "r²SCAN, with Bader's analysis of the density", "program": "our DFT code", "known_error": "In our tests on over 100 crystals, our DFT code's and VASP's mean charges of an element differed by 0.01 e in the median, and by about 0.3 e at most, in perchlorates, where our DFT code's match a calculation with all the electrons."}, "notes": ["Sites are numbered by element in the order of the structure's list, and are given only where an element's atoms differ by 0.05 e or more.", "A Bader charge is not an oxidation state: in a salt it's usually smaller, and in an alloy it also counts how the atoms share the space.", "Our own script averages the atoms' charges, and gives any maximum of the density on a bond between two like atoms of a non-metal or metalloid to those atoms.", "Electrons between the atoms, as in an electride, count as an atom's unless the density has a maximum there.", "The values leave out spin–orbit coupling."], "values": {"mean_charges_e": {"Sc": 1.61, "Pd": -1.0, "Sn": 0.19}, "charges_of_unlike_sites_e": {"Sn1": 0.26, "Sn2": 0.13}, "mean_basin_volumes_Å3": {"Sc": 11.4, "Pd": 21.6, "Sn": 23.4}}, "structure": {"origin_choice": 2, "cell": {"a": 4.6, "b": 4.686, "c": 9.406}, "sites": [["Sc", "2a", 0.25, 0.25, 0.1736], ["Pd", "2b", 0.25, 0.75, 0.3307], ["Pd", "2b", 0.25, 0.75, 0.9914], ["Sn", "2a", 0.25, 0.25, 0.5023], ["Sn", "2a", 0.25, 0.25, 0.8334]], "relaxed_in": "r²SCAN", "starting_structure": "a calculated one from the Alexandria database"}, "ground_state": {"method": "r²SCAN", "program": "our DFT code", "energy_above_hull_meV_per_atom": 12, "magnetic_order": "none"}, "run_times": {"this_property": ["Our DFT code, r²SCAN single point with Bader charges (10 atoms, 448 k-points): 20 s on 4 vCPUs (AMD EPYC)."]}}